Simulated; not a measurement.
{"formula": "Pb(NH3)2Br2", "space_group": "C2/m", "property": "band gap", "method": {"name": "HSE06, without phonons or spin–orbit coupling, but for the values that name the coupling", "program": "dft", "known_error": "In our tests on ten halides of Tl or Pb, HSE06 without spin–orbit coupling missed the measured gap by 0.3 eV on average, either way."}, "notes": ["HSE06's band edges were sought on its k-mesh, at points where the ground state's bands lie at or near their edges, and where its own levels pointed to a narrower gap. So a place that symmetry doesn't fix is usually taken from those bands, and is only rough.", "The change that spin–orbit coupling makes to the gap is from HSE06 made self-consistent with it.", "In our tests on five halides of Tl or Pb, HSE06's gap with the coupling was 0.4 to 1.0 eV narrower than the measured one.", "Coordinates of k are in the reciprocal axes of the conventional cell."], "values": {"band_gap_eV": 4.01, "gap_type": "indirect", "valence_top_at": "near k = (1, 0.33, 0)", "conduction_bottom_at": "zone-boundary point k = (1, 0, 0)", "least_direct_gap_eV": 4.24, "least_direct_gap_at": "zone-boundary point k = (1, 0, −0.5)", "band_gap_with_spin_orbit_eV": 3.55, "least_direct_gap_with_spin_orbit_eV": 3.79}, "structure": {"cell": {"a": 13.657, "b": 4.434, "c": 6.071, "beta": 97.42}, "sites": [["Pb", "2a", 0, 0, 0], ["N", "4i", 0.1381, 0, 0.349], ["H", "4i", 0.2048, 0, 0.2908], ["H", "8j", 0.1353, 0.1832, 0.449], ["Br", "4i", 0.3835, 0, 0.1882]], "relaxed_in": "r²SCAN+rVV10", "starting_structure": "a guess, made by putting other elements into another crystal's structure, and relaxing or resizing it with learned potentials"}, "ground_state": {"method": "r²SCAN+rVV10", "program": "dft", "energy_above_hull_meV_per_atom": 0, "band_gap_eV": 3.43, "band_gap_with_spin_orbit_eV": 2.99, "magnetic_order": "none"}, "run_times": {"this_property": ["HSE06 single point with band energies, 2 runs (11 atoms): 6 s (30 k-points, bands at 4 k-points) and 9 s (36 k-points, bands at 5 k-points) on 16 vCPUs.", "HSE06+SOC single point with band energies (11 atoms, 30 k-points, bands at 4 k-points): 37 s on 16 vCPUs (Intel Xeon).", "Together these used 14 vCPU-minutes."]}}